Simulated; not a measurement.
{"formula": "C15H14N2O3", "space_group": "C2/c", "property": "refractive index and optical absorption", "method": {"name": "r²SCAN+rVV10 by independent particles, moved to HSE06's gap, without excitons, local fields, phonons or spin–orbit coupling", "program": "dft", "known_error": "In our tests on three crystals of molecules or rare-gas atoms the refractive index was 6 to 9% too high, partly because their relaxed cells are denser than the measured ones."}, "notes": ["Local fields, which are strong in a molecule or a molecular ion, would lower the index most along its bonds, and can halve the birefringence, though they hardly changed a carbonate's.", "The onsets rest on HSE06's gap, which is too narrow in such crystals, and leave out excitons, which lower a real edge and so take back much of that error, or reverse it. In our two tests, that gap lay 0.3 and 0.4 eV above the measured edge of absorption.", "The remaining notes are on the crystal's structure and ground state.", "In a crystal of molecules, the gap in r²SCAN+rVV10 was typically 35 to 45% narrower than by G₀W₀ in our tests."], "structure": {"cell": {"a": 15.918, "b": 8.754, "c": 9.348, "beta": 102.86}, "sites": [["C", "4e", 0, 0.1263, 0.25], ["C", "8f", 0.0288, 0.3944, 0.7039], ["C", "8f", 0.0305, 0.1232, 0.7064], ["C", "8f", 0.0599, 0.2582, 0.6579], ["C", "8f", 0.1145, 0.0801, 0.1118], ["C", "8f", 0.1581, 0.229, 0.1543], ["C", "8f", 0.1721, 0.3165, 0.045], ["C", "8f", 0.1913, 0.2664, 0.3134], ["H", "8f", 0.0501, 0.5023, 0.6679], ["H", "8f", 0.105, 0.2572, 0.587], ["H", "8f", 0.1394, 0.2987, 0.3662], ["H", "8f", 0.1482, 0.2846, 0.9316], ["H", "8f", 0.2075, 0.4229, 0.0669], ["H", "8f", 0.224, 0.1685, 0.3738], ["H", "8f", 0.2368, 0.3611, 0.3242], ["O", "4e", 0, 0.2641, 0.25], ["O", "8f", 0.1337, -0.0039, 0.0203], ["N", "8f", 0.0521, 0.03, 0.187]], "relaxed_in": "r²SCAN+rVV10", "starting_structure": "a measured one from the Crystallography Open Database"}, "values": {"refractive_index_at_long_wavelengths": 1.76, "electronic_permittivity": 3.08, "refractive_index_at_589_nm": 1.81, "refractive_index_at_589_nm_by_polarisation": {"at 47° from a": 1.54, "along b": 1.92, "at 34° from c": 1.93}, "birefringence_at_long_wavelengths": 0.335, "birefringence_at_589_nm": 0.383, "abbe_number": 20, "onset_of_direct_absorption_at_1_per_μm_eV": 3.88, "onset_above_band_gap_eV": 0.14, "onset_of_direct_absorption_at_10_per_μm_eV": 4.2, "direct_absorption_at_589_nm_per_μm": 0, "efficiency_of_an_ideal_solar_cell_0.5_μm_thick_by_direct_absorption_percent": 0.2}, "ground_state": {"method": "r²SCAN+rVV10", "program": "dft", "energy_above_hull_meV_per_atom": 224, "magnetic_order": "none"}, "notes_on_the_results": {"notes": ["Every transition is moved up by 0.83 eV, which makes the least direct gap 3.75 eV, as in HSE06. That is also its band gap.", "The transition across r²SCAN+rVV10's least direct gap, at Γ, is forbidden or nearly so: its Kane energy 2|p|²/m is under 0.01 eV. The first transition at that point whose mean Kane energy is 1 eV or more lies 0.92 eV higher.", "Some polarisation reaches 1 per μm at 3.84 eV, and at 3.94 eV all of them do, a spread of 0.10 eV. The first polarisation lies at 36° from a and the last at 42° from c, 83° apart.", "Up to 11 eV, the mean ε₂, smoothed by 0.1 eV, has 5 peaks, of which the lowest in energy and the most prominent are 2.1 at 4.6 eV, 3.8 at 5.3 eV, 2.9 at 6.1 eV and 1.5 at 8.6 eV.", "The remaining notes are on the crystal's structure and ground state.", "Its volume ends 8% smaller than in the measured structure from which it began. The calculation leaves out thermal and zero-point expansion."]}, "run_times": {"this_property": ["HSE06 single point with band energies (68 atoms, 18 k-points, bands at 4 k-points): 34 s on 32 vCPUs (Intel Xeon).", "r²SCAN+rVV10 single point with independent-particle optics (68 atoms, 30 k-points, 260 bands, k·p interpolation between the k-points): 57 s on 16 vCPUs (Intel Xeon).", "r²SCAN+rVV10 single point with independent-particle optics (68 atoms, 30 k-points, 1 k-point for the optics, 94 empty bands): 41 s on 16 vCPUs (Intel Xeon).", "Together these used 44 vCPU-minutes."]}}